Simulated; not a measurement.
{"formula": "Ca2MnWO6", "space_group": "P2_1/c", "property": "magnetic ordering temperature, exchange couplings and magnons", "method": {"name": "r²SCAN+U (U = 1.7 eV on Mn and 3 eV on W) fit to collinear orders' energies, with a classical Monte Carlo", "program": "The DFT code and UppASD 6.0.2", "known_error": "On oxides and fluorides with a U it was mostly too low, and came within a quarter of the measured ordering temperature for 7 of 9 in our first test but only 1 of 11 in a second, where it gave 0.1 to 2 times the measured one, and it was far too high for a ferromagnetic iodide."}, "notes": ["These values belong to the calculated collinear order, which may well not be the real one, and another order would have others.", "The couplings are from the energies of collinear orders, with the relaxed crystal held. 17 runs were made, in cells of up to 40 atoms. The k-meshes have 18 to 36 points.", "The model leaves out anisotropy, which can hold a collinear order against a small gain.", "The Curie–Weiss temperature is much rougher than an ordering temperature, and can have the wrong sign where couplings compete.", "A coupling's neighbours are the number of such pairs that an atom of its first site has, on average.", "With the same couplings, quantum spins S would have mean-field and Curie–Weiss temperatures (S + 1)/S times as large as these classical ones.", "With a U the couplings and magnons may still be too strong. Classical spins order too low, which can hide that in the temperature.", "The values leave out spin–orbit coupling.", "The remaining notes are on the crystal's structure and ground state.", "In our tests on oxides of divalent Mn or Ni, the gap in r²SCAN with a U was mostly too narrow, by up to 1.8 eV.", "r²SCAN+U can choose the wrong magnetic order, or give one to a crystal that really has none."], "caution": "Some of these results are doubtful; see the notes after them.", "structure": {"cell": {"a": 5.446, "b": 5.668, "c": 9.487, "beta": 124.69}, "sites": [["Ca", "4e", 0.2319, 0.0572, 0.7468], ["Mn", "2a", 0, 0, 0], ["W", "2d", 0.5, 0, 0.5], ["O", "4e", 0.1656, 0.1862, 0.4521], ["O", "4e", 0.2611, 0.7186, 0.4415], ["O", "4e", 0.3673, 0.0386, 0.2651]], "relaxed_in": "r²SCAN+U (U = 1.7 eV on Mn and 3 eV on W)", "starting_structure": "a calculated one from the Materials Project"}, "values": {"neel_temperature_K": null, "mean_field_temperature_K": null, "curie_weiss_temperature_K": -45, "model_keeps_the_order": false, "magnon_bandwidth_meV": null, "mean_spins_with_what_they_induce_μB": {"Mn": 5.0}, "chief_couplings": [{"pair": "Mn–Mn", "distance_Å": 5.45, "neighbours": 2, "spins": "opposed", "J_meV": -0.39}, {"pair": "Mn–Mn", "distance_Å": 5.53, "neighbours": 4, "spins": "parallel", "J_meV": -0.65}, {"pair": "Mn–Mn", "distance_Å": 5.55, "neighbours": 4, "spins": "opposed", "J_meV": -0.67}, {"pair": "Mn–Mn", "distance_Å": 5.67, "neighbours": 2, "spins": "parallel", "J_meV": -0.8}, {"pair": "Mn–Mn", "distance_Å": 7.8, "neighbours": 2, "spins": "opposed", "J_meV": -0.63}, {"pair": "Mn–Mn", "distance_Å": 7.86, "neighbours": 2, "spins": "opposed", "J_meV": -1.3}]}, "measured": ["The measured magnetic order is antiferromagnetic, by neutron diffraction, on a polycrystal (from a paper on the web site doi.org).", "A real order can be non-collinear, or repeat over a longer distance than any of the few arrangements that are calculated."], "ground_state": {"method": "r²SCAN+U", "program": "dft", "energy_above_hull_meV_per_atom": 0, "magnetic_order": "antiferromagnetic"}, "notes_on_the_results": {"notes": ["They are fitted to E = −Σ J e·e over pairs of unit vectors, so a positive J favours parallel spins. There are 6 couplings, out to 7.9 Å, which take in those of longer bonds. The fit misses the energies by 0.02 meV per spin, where those energies span 8.1 meV per spin. One of the orders lies 0.77 meV per spin below the calculated order.", "All of one atom's couplings add up to: Mn +3.13 meV. In such a sum each counts as positive where it favours this order. In the model, parallel spins lie 7.3 meV per spin above this order, with the structure held.", "Cooled in UppASD, the model ends in another collinear order, 0.77 meV per spin below this order. That gain is 33.1% of the cooled state's energy. In that state the Mn–Mn pairs at 5.55 Å that are opposed in this order have a mean cosine of 0.00, and the Mn–Mn pairs at 5.67 Å that are parallel in this order have a mean cosine of −1.00.", "In a classical Monte Carlo (UppASD) the cooled state orders at 11 K, against 18 K in mean field. Since that state isn't the collinear order that was calculated, neither of its temperatures is given as a value.", "The remaining notes are on the crystal's structure and ground state.", "Learned potentials relaxed some other structures of this formula and put them higher, and DFT didn't calculate them, so one may still be lower."]}, "run_times": {"this_property": ["r²SCAN+U single point, 16 runs (spin-polarised): from 11 s (20 atoms, 36 k-points) to 34 s (40 atoms, 3×3×3 k-mesh) on 16 vCPUs (AMD EPYC), summing to 4.5 min.", "r²SCAN+U single point (20 atoms, 36 k-points, spin-polarised): 11 s on 4 vCPUs (AMD EPYC).", "UppASD, classical Heisenberg Monte Carlo temperature scan with the model's ground state (4 spins and 32 couplings per cell, supercells of some thousands of spins): 31 s on 16 vCPUs (AMD EPYC).", "Together these used 82 vCPU-minutes."]}}